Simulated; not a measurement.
{"series": "The hop of an interstitial H in crystals with a gap, at the charge -1", "what_changes": "the host", "about": "These values are gathered from the members' own records, and the series may have further members that aren't given here. A pair of members is compared in the methods that have both. The methods disagree on it if two put it in opposite orders, each by more than any stated margin, and it's otherwise too close to tell if one is within that margin. Signs are counted likewise. A percentage is null where the mean size is within the margin. Agreement between methods doesn't show that they're right.", "quantities": [{"quantity": "the migration volume, in Å³", "methods_and_checks": ["Plane-wave PAW DFT, from supercells' stresses, with each method on its own lattice. This kind missed its check against measurements. The main methods missed five measured migration volumes, all small, by 93% of their mean size on average. Only one was in a host with a gap, germanium, where r²SCAN has the right sign but over twice the size. No saddle's anisotropy was checked. A migration volume can depend on the supercell's size, mostly in oxides and Ge. In r²SCAN a larger supercell changed 13 of 77 migration volumes by over 10% and 0.5 Å³, with a median of 19% among those. Ten of them were among the 32 in oxides, and two among the five in Ge."], "members": [{"member": "4H-SiC", "r²SCAN": 2.6, "HSE06": 2.6}, {"member": "SiGe ordered as zinc blende", "HSE06": 0.0, "PBEsol": 0.5}, {"member": "bixbyite Sc2O3"}, {"member": "diamond", "HSE06": -0.5}, {"member": "fluorite-type CaF2", "r²SCAN": 4.4, "HSE06": 5.0, "PBEsol": 4.4}, {"member": "germanium"}, {"member": "hexagonal La2O3"}, {"member": "monoclinic ZrO2"}, {"member": "orthorhombic Si2N2O"}, {"member": "polar Hf0.5Zr0.5O2 with its cations ordered"}, {"member": "polar orthorhombic HfO2"}, {"member": "rhombohedral LaAlO3"}, {"member": "rock-salt MgO"}, {"member": "silicon", "r²SCAN": -1.0}, {"member": "wurtzite AlN"}, {"member": "wurtzite BeO"}, {"member": "zinc-blende AlAs", "PBEsol": 2.0}, {"member": "zinc-blende BAs", "r²SCAN": 0.5, "HSE06": 0.5}, {"member": "zinc-blende BN", "r²SCAN": 2.0, "HSE06": 2.0}, {"member": "zinc-blende CdTe", "HSE06": -1.5}, {"member": "zinc-blende GaAs"}, {"member": "zinc-blende GaP"}, {"member": "zinc-blende GaSb"}, {"member": "zinc-blende ZnS"}, {"member": "zinc-blende ZnSe", "r²SCAN": -0.5, "HSE06": -0.5, "PBEsol": -0.5}, {"member": "zinc-blende ZnTe", "r²SCAN": -3.0, "HSE06": -2.7, "PBEsol": -2.5}, {"member": "zircon-type HfSiO4"}, {"member": "zircon-type ZrSiO4"}, {"member": "α-Al2O3"}, {"member": "α-quartz"}, {"member": "β-Si3N4", "HSE06": -4.6, "PBEsol": -4.8}, {"member": "θ-Al2O3", "PBEsol": 0.0}]}]}